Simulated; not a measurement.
{"material": "monolayer ZrS₃ on Ru(10-10)", "family": "contacts to monolayer semiconductors", "design": {"channel": "ZrS3", "contact": "Ru", "face": "(10-10)"}, "system": "monolayer ZrS₃ on Ru(10-10)", "channel": "ZrS₃", "contact": "Ru", "contact_structure": "hcp", "contact_face": "(10-10)", "method": "One unstrained sheet on a slab of the contact, relaxed in r²SCAN+rVV10 by our DFT code, with 0.1 eV of Gaussian smearing, from a structure that the learned potential PET-MAD had chosen and relaxed. The free sheet's HSE06 band edges, with spin–orbit shifts from r²SCAN in VASP, are placed by the electrostatic potential at the sheet's innermost atoms. The values are the cells' weighted mean.", "check_against_measurements": {"summary": "Against published spectra of 18 monolayers on clean conductors (such as those of Bruix et al.), hole barriers were 0.20 eV off (root mean square, and 0.64 at worst), and the change from one channel to another 0.13 eV off, while three monolayer transistors' electron barriers (Xing et al. and Liu et al.) were 0.16 to 0.63 eV under the calculated ones. The change from one contact to another is much less sure: in those spectra it was 0.23 eV off, no better than predicting no change (0.20), and in devices, mostly of thicker flakes that were calculated as one sheet, it was 0.34 eV off against 0.42, a gain that rests on one laboratory's series, with only 5 of 14 large calculated changes measured at half their size or more. One more measured contact gave no result, as its relaxation didn't settle. A later comparison, with one spectrum each of MoSSe, WSSe, PtTe₂, phosphorene, arsenene and PbI₂ (such as that of Sakano et al.), was worse: their hole barriers were 0.38 eV off (0.73 for phosphorene), and a change of channel 0.41 eV, against 0.73 for predicting none. Beyond those, only the dichalcogenides of Mo and W, PtSe₂, InSe and GaSe were compared. The other properties, the metallic compounds and most of the other contacts weren't.", "properties": {"electron barrier": {"bar": "missed, with an error of 0.23 eV in a change of contact in spectra, against 0.20 for predicting no change, though it met the bar in devices and, over all the spectra, for a change of channel", "least_change_taken_as_resolved": "0.45 eV"}, "hole barrier": {"bar": "missed, with an error of 0.23 eV in a change of contact in spectra, against 0.20 for predicting no change, though it met the bar in devices and, over all the spectra, for a change of channel", "least_change_taken_as_resolved": "0.45 eV"}}, "failed": {"a barrier's change between two contacts, against spectra": "an error in a change of 0.23 eV, against a bar of 0.40 and 0.20 for predicting no change, though it beat that against devices"}}, "limits": "This is an ideal, clean and static contact to an undoped sheet, unlike a metal that is evaporated straight onto one. The free sheet's edges are moved rigidly, which leaves out the contact's screening of the gap and the mixing of their states. Barriers read from transistors can be far lower. Only pure Fe, Co and Ni have spin, and no charge density wave is looked for, though a contact's free top layer can relax into one. The sheet can shift one thin slab's work function by up to about 0.3 eV.", "caution": "Some of these results are doubtful; see the notes after them.", "definitions": "The electron barrier is the sheet's conduction edge less the Fermi level, and the hole barrier the Fermi level less its valence edge. The spacing is between the two facing planes of atoms. The work of separation parts the two without letting either relax.", "free_sheet": {"structure": "ZrSe₃ type", "lattice_A": [3.635, 5.155], "ionisation_energy_eV": 6.634, "electron_affinity_eV": 4.61}, "values": {"electron_barrier_eV": 0.198, "hole_barrier_eV": 1.826, "work_function_of_slab_underside_eV": 4.847, "vacuum_level_change_on_adding_sheet_eV": -0.013, "rigid_work_of_separation_J_per_m2": 4.327, "spacing_between_outer_planes_A": 1.621}, "cells": [{"contact_thickness": "8 planes", "contact_strains": [0.0279, -0.0065], "area_A2": 93.68, "weight": 0.5, "values": {"electron_barrier_eV": 0.186, "hole_barrier_eV": 1.838, "work_function_of_slab_underside_eV": 4.84, "vacuum_level_change_on_adding_sheet_eV": -0.018, "rigid_work_of_separation_J_per_m2": 4.335, "spacing_between_outer_planes_A": 1.62}, "largest_force_eV_per_A": 0.032, "structure_from_learned_potential": {"cell_A": [[-7.269, 5.155, 0.0], [-3.635, -10.31, 0.0], [0.0, 0.0, 29.382]], "symbols": ["Zr", "Zr", "S", "S", "S", "S", "S", "S", "Zr", "Zr", "S", "S", "S", "S", "S", "S", "Zr", "Zr", "S", "S", "S", "S", "S", "S", "Zr", "Zr", "S", "S", "S", "S", "S", "S", "Zr", "Zr", "S", "S", "S", "S", "S", "S", "Ru", "Ru", "Ru", "Ru", "Ru", "Ru", "Ru", "Ru", "Ru", "Ru", "Ru", "Ru", "Ru", "Ru", "Ru", "Ru", "Ru", "Ru", "Ru", "Ru", "Ru", "Ru", "Ru", "Ru", "Ru", "Ru", "Ru", "Ru", "Ru", "Ru", "Ru", "Ru", "Ru", "Ru", "Ru", "Ru", "Ru", "Ru", "Ru", "Ru", "Ru", "Ru", "Ru", "Ru", "Ru", "Ru", "Ru", "Ru", "Ru", "Ru", "Ru", "Ru", "Ru", "Ru", "Ru", "Ru", "Ru", "Ru", "Ru", "Ru", "Ru", "Ru", "Ru", "Ru"], "positions_A": [[-13.561, -8.311, 20.75], [-11.879, -5.616, 17.701], [-13.747, -6.932, 15.868], [-11.78, -7.239, 22.311], [-13.796, -4.212, 16.562], [-11.802, -4.2, 22.351], [-13.554, -5.738, 19.727], [-11.769, -3.097, 18.988], [-13.611, -3.139, 20.788], [-11.662, -0.511, 18.143], [-13.437, -1.653, 16.789], [-11.787, -2.129, 22.374], [-14.861, 0.557, 15.841], [-11.724, 0.965, 22.353], [-13.61, -0.561, 19.894], [-11.741, 1.98, 18.868], [-9.978, -8.274, 20.754], [-8.166, -5.689, 18.053], [-9.992, -6.816, 16.088], [-8.173, -7.244, 22.326], [-10.354, -4.033, 16.547], [-8.122, -4.209, 22.382], [-10.085, -5.715, 19.732], [-8.091, -3.167, 18.943], [-9.947, -3.171, 20.822], [-7.929, -0.509, 18.108], [-9.704, -1.361, 16.612], [-8.106, -2.137, 22.375], [-11.4, 0.588, 15.73], [-8.129, 0.996, 22.334], [-9.831, -0.584, 19.922], [-8.16, 2.018, 18.787], [-6.292, -3.175, 20.819], [-4.443, -0.532, 17.913], [-6.207, -1.737, 16.555], [-4.454, -2.117, 22.328], [-7.41, 0.805, 15.937], [-4.535, 0.994, 22.336], [-6.167, -0.564, 19.892], [-4.592, 2.036, 18.879], [-4.014, 1.282, 14.603], [0.048, -0.025, 14.644], [-4.957, -1.271, 14.644], [-0.877, -2.562, 14.698], [-5.913, -3.831, 14.522], [-1.86, -5.226, 14.668], [-6.84, -6.439, 14.608], [-2.793, -7.76, 14.667], [-5.215, -8.377, 13.805], [-8.431, -4.477, 13.763], [-2.479, -0.646, 13.808], [-5.652, 3.179, 13.819], [-3.397, -3.221, 13.837], [-6.575, 0.612, 13.835], [-4.32, -5.846, 13.808], [-7.502, -1.917, 13.798], [-7.269, -7.732, 12.303], [-3.18, -9.021, 12.303], [-4.543, 0.0, 12.303], [-0.454, -1.289, 12.303], [-5.452, -2.577, 12.303], [-1.363, -3.866, 12.303], [-6.361, -5.155, 12.303], [-2.272, -6.444, 12.303], [-4.77, -7.088, 11.543], [-7.951, -3.222, 11.543], [-2.045, 0.644, 11.543], [-8.859, -5.799, 11.543], [-2.953, -1.933, 11.543], [-6.134, 1.933, 11.543], [-3.862, -4.51, 11.543], [-7.042, -0.644, 11.543], [-6.815, -6.444, 9.949], [-2.726, -7.732, 9.949], [-4.089, 1.289, 9.949], [-3.635, -10.31, 9.949], [-4.998, -1.289, 9.949], [-0.909, -2.577, 9.949], [-5.906, -3.866, 9.949], [-1.817, -5.155, 9.949], [-4.316, -5.799, 9.173], [-7.496, -1.933, 9.173], [-5.225, -8.376, 9.173], [-8.405, -4.51, 9.173], [-2.499, -0.644, 9.173], [-5.679, 3.222, 9.173], [-3.408, -3.222, 9.173], [-6.588, 0.644, 9.173], [-6.361, -5.155, 7.656], [-2.272, -6.444, 7.656], [-7.269, -7.732, 7.656], [-3.18, -9.021, 7.656], [-4.543, 0.0, 7.656], [-0.454, -1.289, 7.656], [-5.452, -2.577, 7.656], [-1.363, -3.866, 7.656], [-3.862, -4.51, 7.0], [-7.042, -0.644, 7.0], [-4.77, -7.088, 7.0], [-7.951, -3.222, 7.0], [-2.045, 0.644, 7.0], [-8.859, -5.799, 7.0], [-2.953, -1.933, 7.0], [-6.134, 1.933, 7.0]]}, "structure_after_dft": {"cell_A": [[-7.269, 5.155, 0.0], [-3.635, -10.31, 0.0], [0.0, 0.0, 29.382]], "symbols": ["Zr", "Zr", "S", "S", "S", "S", "S", "S", "Zr", "Zr", "S", "S", "S", "S", "S", "S", "Zr", "Zr", "S", "S", "S", "S", "S", "S", "Zr", "Zr", "S", "S", "S", "S", "S", "S", "Zr", "Zr", "S", "S", "S", "S", "S", "S", "Ru", "Ru", "Ru", "Ru", "Ru", "Ru", "Ru", "Ru", "Ru", "Ru", "Ru", "Ru", "Ru", "Ru", "Ru", "Ru", "Ru", "Ru", "Ru", "Ru", "Ru", "Ru", "Ru", "Ru", "Ru", "Ru", "Ru", "Ru", "Ru", "Ru", "Ru", "Ru", "Ru", "Ru", "Ru", "Ru", "Ru", "Ru", "Ru", "Ru", "Ru", "Ru", "Ru", "Ru", "Ru", "Ru", "Ru", "Ru", "Ru", "Ru", "Ru", "Ru", "Ru", "Ru", "Ru", "Ru", "Ru", "Ru", "Ru", "Ru", "Ru", "Ru", "Ru", "Ru"], "positions_A": [[-13.716, -8.361, 20.695], [-12.055, -5.766, 17.785], [-13.759, -6.983, 15.808], [-11.927, -7.306, 22.264], [-13.83, -4.289, 16.603], [-11.952, -4.25, 22.34], [-13.753, -5.786, 19.744], [-11.91, -3.168, 19.012], [-13.763, -3.195, 20.762], [-11.803, -0.601, 18.193], [-13.544, -1.649, 16.825], [-11.934, -2.18, 22.355], [-14.898, 0.512, 15.834], [-11.858, 0.902, 22.294], [-13.766, -0.616, 19.901], [-11.897, 1.938, 18.817], [-10.128, -8.347, 20.703], [-8.368, -5.774, 18.005], [-9.925, -6.85, 15.961], [-8.332, -7.317, 22.291], [-10.336, -4.316, 16.835], [-8.246, -4.26, 22.358], [-10.224, -5.796, 19.8], [-8.215, -3.227, 18.93], [-10.084, -3.229, 20.803], [-8.071, -0.634, 17.989], [-9.862, -1.561, 16.593], [-8.24, -2.186, 22.355], [-11.405, 0.554, 15.775], [-8.296, 0.929, 22.275], [-9.92, -0.639, 19.903], [-8.321, 1.951, 18.741], [-6.434, -3.222, 20.778], [-4.599, -0.584, 17.811], [-6.339, -1.852, 16.432], [-4.59, -2.178, 22.3], [-7.392, 0.8, 15.959], [-4.707, 0.918, 22.29], [-6.332, -0.632, 19.826], [-4.742, 1.964, 18.835], [-4.045, 1.267, 14.635], [0.095, 0.028, 14.673], [-4.972, -1.242, 14.645], [-0.863, -2.545, 14.712], [-5.926, -3.814, 14.596], [-1.878, -5.276, 14.733], [-6.852, -6.44, 14.616], [-2.796, -7.725, 14.533], [-5.23, -8.383, 13.823], [-8.434, -4.459, 13.77], [-2.479, -0.632, 13.828], [-5.643, 3.176, 13.79], [-3.395, -3.219, 13.88], [-6.581, 0.619, 13.84], [-4.355, -5.813, 13.824], [-7.501, -1.907, 13.811], [-7.269, -7.732, 12.308], [-3.18, -9.021, 12.308], [-4.543, 0.0, 12.308], [-0.454, -1.289, 12.308], [-5.452, -2.577, 12.308], [-1.363, -3.866, 12.308], [-6.361, -5.155, 12.308], [-2.272, -6.444, 12.308], [-4.77, -7.088, 11.561], [-7.951, -3.222, 11.561], [-2.045, 0.644, 11.561], [-8.859, -5.799, 11.561], [-2.953, -1.933, 11.561], [-6.134, 1.933, 11.561], [-3.862, -4.51, 11.561], [-7.042, -0.644, 11.561], [-6.815, -6.444, 9.965], [-2.726, -7.732, 9.965], [-4.089, 1.289, 9.965], [-3.635, -10.31, 9.965], [-4.998, -1.289, 9.965], [-0.909, -2.577, 9.965], [-5.906, -3.866, 9.965], [-1.817, -5.155, 9.965], [-4.316, -5.799, 9.196], [-7.496, -1.933, 9.196], [-5.225, -8.376, 9.196], [-8.405, -4.51, 9.196], [-2.499, -0.644, 9.196], [-5.679, 3.222, 9.196], [-3.408, -3.222, 9.196], [-6.588, 0.644, 9.196], [-6.361, -5.155, 7.668], [-2.272, -6.444, 7.668], [-7.269, -7.732, 7.668], [-3.18, -9.021, 7.668], [-4.543, 0.0, 7.668], [-0.454, -1.289, 7.668], [-5.452, -2.577, 7.668], [-1.363, -3.866, 7.668], [-3.862, -4.51, 7.017], [-7.042, -0.644, 7.017], [-4.77, -7.088, 7.017], [-7.951, -3.222, 7.017], [-2.045, 0.644, 7.017], [-8.859, -5.799, 7.017], [-2.953, -1.933, 7.017], [-6.134, 1.933, 7.017]]}}, {"contact_thickness": "10 planes", "contact_strains": [0.0279, -0.0065], "area_A2": 93.68, "weight": 0.5, "values": {"electron_barrier_eV": 0.21, "hole_barrier_eV": 1.814, "work_function_of_slab_underside_eV": 4.854, "vacuum_level_change_on_adding_sheet_eV": -0.008, "rigid_work_of_separation_J_per_m2": 4.32, "spacing_between_outer_planes_A": 1.623}, "largest_force_eV_per_A": 0.036, "structure_from_learned_potential": {"cell_A": [[-7.269, 5.155, 0.0], [-3.635, -10.31, 0.0], [0.0, 0.0, 31.71]], "symbols": ["Zr", "Zr", "S", "S", "S", "S", "S", "S", "Zr", "Zr", "S", "S", "S", "S", "S", "S", "Zr", "Zr", "S", "S", "S", "S", "S", "S", "Zr", "Zr", "S", "S", "S", "S", "S", "S", "Zr", "Zr", "S", "S", "S", "S", "S", "S", "Ru", "Ru", "Ru", "Ru", "Ru", "Ru", "Ru", "Ru", "Ru", "Ru", "Ru", "Ru", "Ru", "Ru", "Ru", "Ru", "Ru", "Ru", "Ru", "Ru", "Ru", "Ru", "Ru", "Ru", "Ru", "Ru", "Ru", "Ru", "Ru", "Ru", "Ru", "Ru", "Ru", "Ru", "Ru", "Ru", "Ru", "Ru", "Ru", "Ru", "Ru", "Ru", "Ru", "Ru", "Ru", "Ru", "Ru", "Ru", "Ru", "Ru", "Ru", "Ru", "Ru", "Ru", "Ru", "Ru", "Ru", "Ru", "Ru", "Ru", "Ru", "Ru", "Ru", "Ru", "Ru", "Ru", "Ru", "Ru", "Ru", "Ru", "Ru", "Ru", "Ru", "Ru", "Ru", "Ru", "Ru", "Ru", "Ru", "Ru"], "positions_A": [[-13.559, -8.31, 23.072], [-11.886, -5.627, 20.025], [-13.755, -6.936, 18.187], [-11.78, -7.228, 24.622], [-13.809, -4.224, 18.892], [-11.806, -4.202, 24.678], [-13.561, -5.742, 22.045], [-11.767, -3.1, 21.313], [-13.61, -3.14, 23.109], [-11.657, -0.51, 20.468], [-13.43, -1.644, 19.113], [-11.785, -2.131, 24.697], [-14.877, 0.538, 18.166], [-11.716, 0.968, 24.682], [-13.601, -0.56, 22.22], [-11.743, 1.978, 21.191], [-9.975, -8.274, 23.074], [-8.166, -5.692, 20.391], [-9.988, -6.813, 18.415], [-8.171, -7.241, 24.643], [-10.369, -4.034, 18.875], [-8.117, -4.206, 24.71], [-10.09, -5.718, 22.059], [-8.091, -3.169, 21.272], [-9.948, -3.174, 23.148], [-7.934, -0.515, 20.425], [-9.711, -1.37, 18.939], [-8.104, -2.134, 24.696], [-11.394, 0.591, 18.056], [-8.128, 1.008, 24.665], [-9.827, -0.584, 22.248], [-8.162, 2.014, 21.109], [-6.288, -3.174, 23.146], [-4.455, -0.558, 20.228], [-6.225, -1.767, 18.857], [-4.449, -2.115, 24.654], [-7.395, 0.805, 18.271], [-4.535, 0.996, 24.661], [-6.171, -0.568, 22.208], [-4.589, 2.033, 21.204], [-4.017, 1.28, 16.929], [0.046, -0.025, 16.972], [-4.953, -1.269, 16.965], [-0.875, -2.562, 17.032], [-5.918, -3.83, 16.861], [-1.854, -5.225, 17.004], [-6.836, -6.438, 16.93], [-2.795, -7.76, 16.989], [-5.216, -8.379, 16.131], [-8.434, -4.477, 16.087], [-2.477, -0.644, 16.134], [-5.651, 3.179, 16.146], [-3.394, -3.223, 16.169], [-6.574, 0.613, 16.159], [-4.318, -5.841, 16.135], [-7.503, -1.916, 16.13], [-7.269, -7.732, 14.633], [-3.18, -9.021, 14.633], [-4.543, 0.0, 14.633], [-0.454, -1.289, 14.633], [-5.452, -2.577, 14.633], [-1.363, -3.866, 14.633], [-6.361, -5.155, 14.633], [-2.272, -6.444, 14.633], [-4.77, -7.088, 13.862], [-7.951, -3.222, 13.862], [-2.045, 0.644, 13.862], [-8.859, -5.799, 13.862], [-2.953, -1.933, 13.862], [-6.134, 1.933, 13.862], [-3.862, -4.51, 13.862], [-7.042, -0.644, 13.862], [-6.815, -6.444, 12.296], [-2.726, -7.732, 12.296], [-4.089, 1.289, 12.296], [-3.635, -10.31, 12.296], [-4.998, -1.289, 12.296], [-0.909, -2.577, 12.296], [-5.906, -3.866, 12.296], [-1.817, -5.155, 12.296], [-4.316, -5.799, 11.53], [-7.496, -1.933, 11.53], [-5.225, -8.376, 11.53], [-8.405, -4.51, 11.53], [-2.499, -0.644, 11.53], [-5.679, 3.222, 11.53], [-3.408, -3.222, 11.53], [-6.588, 0.644, 11.53], [-6.361, -5.155, 9.947], [-2.272, -6.444, 9.947], [-7.269, -7.732, 9.947], [-3.18, -9.021, 9.947], [-4.543, 0.0, 9.947], [-0.454, -1.289, 9.947], [-5.452, -2.577, 9.947], [-1.363, -3.866, 9.947], [-3.862, -4.51, 9.175], [-7.042, -0.644, 9.175], [-4.77, -7.088, 9.175], [-7.951, -3.222, 9.175], [-2.045, 0.644, 9.175], [-8.859, -5.799, 9.175], [-2.953, -1.933, 9.175], [-6.134, 1.933, 9.175], [-5.906, -3.866, 7.655], [-1.817, -5.155, 7.655], [-6.815, -6.444, 7.655], [-2.726, -7.732, 7.655], [-4.089, 1.289, 7.655], [-3.635, -10.31, 7.655], [-4.998, -1.289, 7.655], [-0.909, -2.577, 7.655], [-3.408, -3.222, 7.0], [-6.588, 0.644, 7.0], [-4.316, -5.799, 7.0], [-7.496, -1.933, 7.0], [-5.225, -8.376, 7.0], [-8.405, -4.51, 7.0], [-2.499, -0.644, 7.0], [-5.679, 3.222, 7.0]]}, "structure_after_dft": {"cell_A": [[-7.269, 5.155, 0.0], [-3.635, -10.31, 0.0], [0.0, 0.0, 31.71]], "symbols": ["Zr", "Zr", "S", "S", "S", "S", "S", "S", "Zr", "Zr", "S", "S", "S", "S", "S", "S", "Zr", "Zr", "S", "S", "S", "S", "S", "S", "Zr", "Zr", "S", "S", "S", "S", "S", "S", "Zr", "Zr", "S", "S", "S", "S", "S", "S", "Ru", "Ru", "Ru", "Ru", "Ru", "Ru", "Ru", "Ru", "Ru", "Ru", "Ru", "Ru", "Ru", "Ru", "Ru", "Ru", "Ru", "Ru", "Ru", "Ru", "Ru", "Ru", "Ru", "Ru", "Ru", "Ru", "Ru", "Ru", "Ru", "Ru", "Ru", "Ru", "Ru", "Ru", "Ru", "Ru", "Ru", "Ru", "Ru", "Ru", "Ru", "Ru", "Ru", "Ru", "Ru", "Ru", "Ru", "Ru", "Ru", "Ru", "Ru", "Ru", "Ru", "Ru", "Ru", "Ru", "Ru", "Ru", "Ru", "Ru", "Ru", "Ru", "Ru", "Ru", "Ru", "Ru", "Ru", "Ru", "Ru", "Ru", "Ru", "Ru", "Ru", "Ru", "Ru", "Ru", "Ru", "Ru", "Ru", "Ru"], "positions_A": [[-13.729, -8.358, 23.022], [-12.091, -5.76, 20.134], [-13.742, -6.961, 18.156], [-11.942, -7.3, 24.592], [-13.851, -4.263, 18.932], [-11.962, -4.242, 24.668], [-13.775, -5.775, 22.088], [-11.927, -3.163, 21.341], [-13.776, -3.185, 23.095], [-11.808, -0.599, 20.51], [-13.569, -1.643, 19.154], [-11.942, -2.171, 24.682], [-14.904, 0.531, 18.157], [-11.871, 0.906, 24.621], [-13.775, -0.61, 22.223], [-11.905, 1.944, 21.144], [-10.142, -8.34, 23.035], [-8.377, -5.766, 20.329], [-9.891, -6.85, 18.253], [-8.346, -7.306, 24.622], [-10.372, -4.336, 19.165], [-8.257, -4.254, 24.682], [-10.236, -5.791, 22.129], [-8.225, -3.223, 21.254], [-10.095, -3.224, 23.128], [-8.08, -0.631, 20.306], [-9.874, -1.579, 18.926], [-8.251, -2.18, 24.678], [-11.398, 0.545, 18.102], [-8.31, 0.935, 24.606], [-9.933, -0.635, 22.227], [-8.332, 1.957, 21.067], [-6.444, -3.216, 23.102], [-4.617, -0.571, 20.148], [-6.333, -1.843, 18.766], [-4.602, -2.174, 24.627], [-7.394, 0.798, 18.28], [-4.72, 0.929, 24.624], [-6.351, -0.624, 22.157], [-4.756, 1.972, 21.168], [-4.053, 1.269, 16.961], [0.092, 0.024, 16.985], [-4.958, -1.252, 16.975], [-0.858, -2.527, 17.054], [-5.92, -3.825, 16.908], [-1.896, -5.266, 17.064], [-6.85, -6.429, 16.934], [-2.791, -7.721, 16.849], [-5.23, -8.378, 16.138], [-8.436, -4.456, 16.085], [-2.48, -0.633, 16.142], [-5.639, 3.176, 16.092], [-3.392, -3.215, 16.175], [-6.58, 0.614, 16.156], [-4.354, -5.813, 16.138], [-7.502, -1.904, 16.12], [-7.269, -7.732, 14.628], [-3.18, -9.021, 14.628], [-4.543, 0.0, 14.628], [-0.454, -1.289, 14.628], [-5.452, -2.577, 14.628], [-1.363, -3.866, 14.628], [-6.361, -5.155, 14.628], [-2.272, -6.444, 14.628], [-4.77, -7.088, 13.867], [-7.951, -3.222, 13.867], [-2.045, 0.644, 13.867], [-8.859, -5.799, 13.867], [-2.953, -1.933, 13.867], [-6.134, 1.933, 13.867], [-3.862, -4.51, 13.867], [-7.042, -0.644, 13.867], [-6.815, -6.444, 12.307], [-2.726, -7.732, 12.307], [-4.089, 1.289, 12.307], [-3.635, -10.31, 12.307], [-4.998, -1.289, 12.307], [-0.909, -2.577, 12.307], [-5.906, -3.866, 12.307], [-1.817, -5.155, 12.307], [-4.316, -5.799, 11.54], [-7.496, -1.933, 11.54], [-5.225, -8.376, 11.54], [-8.405, -4.51, 11.54], [-2.499, -0.644, 11.54], [-5.679, 3.222, 11.54], [-3.408, -3.222, 11.54], [-6.588, 0.644, 11.54], [-6.361, -5.155, 9.967], [-2.272, -6.444, 9.967], [-7.269, -7.732, 9.967], [-3.18, -9.021, 9.967], [-4.543, 0.0, 9.967], [-0.454, -1.289, 9.967], [-5.452, -2.577, 9.967], [-1.363, -3.866, 9.967], [-3.862, -4.51, 9.203], [-7.042, -0.644, 9.203], [-4.77, -7.088, 9.203], [-7.951, -3.222, 9.203], [-2.045, 0.644, 9.203], [-8.859, -5.799, 9.203], [-2.953, -1.933, 9.203], [-6.134, 1.933, 9.203], [-5.906, -3.866, 7.669], [-1.817, -5.155, 7.669], [-6.815, -6.444, 7.669], [-2.726, -7.732, 7.669], [-4.089, 1.289, 7.669], [-3.635, -10.31, 7.669], [-4.998, -1.289, 7.669], [-0.909, -2.577, 7.669], [-3.408, -3.222, 7.013], [-6.588, 0.644, 7.013], [-4.316, -5.799, 7.013], [-7.496, -1.933, 7.013], [-5.225, -8.376, 7.013], [-8.405, -4.51, 7.013], [-2.499, -0.644, 7.013], [-5.679, 3.222, 7.013]]}}], "notes_on_the_results": {"notes": ["in the first cell, the atoms of the sheet's lowest plane lie from 1.13 to 2.19 Å over the contact's top plane, and the barriers are means over places that differ by up to 0.12 eV", "in the second cell, the atoms of the sheet's lowest plane lie from 1.14 to 2.20 Å over the contact's top plane, and the barriers are means over places that differ by up to 0.12 eV", "in the slab's own method the sheet's conduction edge lies at −0.01 eV from the Fermi level, so with 0.1 eV of smearing electrons enter that band and hold the Fermi level there; the electron barrier uses HSE06's edge with its spin–orbit shift, which lies at +0.21 eV from that one", "a bond in the sheet has changed by over 10%, so the barriers only say where the free sheet's edges would lie"]}, "run_times": ["starting structure from the learned potential PET-MAD, 2 runs (104 to 120 atoms): 137 to 179 s each on 16 vCPUs (AMD EPYC).", "r²SCAN+rVV10 relaxation in our DFT code, 2 runs (104 to 120 atoms): 1,321 to 1,636 s each on 60 vCPUs (AMD EPYC, Intel Xeon).", "r²SCAN+rVV10 single point in our DFT code, 2 runs (104 to 120 atoms): 160 to 252 s each on 60 vCPUs (Intel Xeon).", "r²SCAN+rVV10 single points on the whole and its two parts in our DFT code, 2 runs (104 to 120 atoms): 122 to 205 s each on 60 vCPUs (AMD EPYC, Intel Xeon)."]}